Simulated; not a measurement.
{"formula": "Zr2PtAl2", "space_group": "P4/mbm", "property": "orbital make-up of the electronic states", "method": {"name": "r²SCAN, with Löwdin's projections of the states", "program": "our DFT code", "known_error": "In our tests on 61 crystals, our DFT code and VASP agreed within 0.05 eV on a centre and 1 point on a share nine times in ten, but another choice of orbitals often changes a share by 10 to 60% of itself, and typically moves a centre by 0.1 eV, or by 0.3 for an early metal's d and 0.7 for a metal's p."}, "notes": ["Our DFT code projects the states on free atoms' orbitals, made orthogonal by Löwdin's method, and our own script averages over energy, so counts and shares are approximate.", "A shell's centre is the mean energy of the middle 80% of its filled states, over all its element's atoms, and its marks are the means around their 10% and 90% points. Its count includes its share of the bonds, so a formally empty shell has one too.", "Energies are from the Fermi level, and states are counted down to −12 eV, or −17 for Zr 4d and Al 3p. A shell may have gaps between its marks, so its centre is a mean and needn't be a level. Weight in a distant band can pull a mark far out, and the centre too.", "Densities of states are of both spins, and are converged to about 5%, except beside narrow peaks and in dips. Those at the Fermi level are averaged over about 0.1 eV, so beside a steep edge they take in its tail.", "The rest of the states lies in shells that aren't named, such as most elements' outer s, or in no orbital, as between the atoms. Most metals' empty p shells aren't projected on, so their neighbours' counts and shares take in part of that weight.", "These states are calculated without spin–orbit coupling, which would split Pt 5d."], "structure": {"cell": {"a": 6.479, "c": 4.349}, "sites": [["Zr", "4g", 0.1694, 0.6694, 0], ["Pt", "2b", 0, 0, 0.5], ["Al", "4h", 0.3601, 0.8601, 0.5]], "relaxed_in": "r²SCAN", "starting_structure": "a calculated one from the Alexandria database"}, "values": {"filled_shells": {"Zr 4d": {"electrons_per_atom": 3.1, "centre_eV": -1.77, "lower_mark_eV": -4.9, "upper_mark_eV": -0.4}, "Pt 5d": {"electrons_per_atom": 8.9, "centre_eV": -3.68, "lower_mark_eV": -5.0, "upper_mark_eV": -2.1}, "Al 3p": {"electrons_per_atom": 2.3, "centre_eV": -2.75, "lower_mark_eV": -6.2, "upper_mark_eV": -0.7}}, "states_at_the_fermi_level_per_eV_per_atom": 0.32, "mean_states_per_eV_per_atom_in_ranges_from_the_fermi_level": {"−1.5 to 0 eV": 0.81, "−0.3 to 0 eV": 0.43, "0 to 0.3 eV": 0.26, "0 to 1.5 eV": 0.48}, "shares_at_the_fermi_level_percent": {"Zr 4d": 59, "Al 3p": 26, "Pt 5d": 5, "the rest": 10}, "states_at_the_fermi_level_per_eV_per_atom_of_its_element": {"Zr 4d": 0.48, "Pt 5d": 0.081, "Al 3p": 0.21}}, "ground_state": {"method": "r²SCAN", "program": "our DFT code", "energy_above_hull_meV_per_atom": 47, "magnetic_order": "none"}, "notes_on_the_results": {"notes": ["Within 1.5 eV of the Fermi level the density of states, per eV and atom and averaged over about 0.1 eV, is highest (1.18) at −1.15 eV. It stays above half of that from −1.93 to −0.28 eV, which reaches beyond those 1.5 eV. Within 1.5 eV of the Fermi level it is lowest (0.24) at +0.20 eV."]}, "run_times": {"this_property": ["Our DFT code, r²SCAN single point with density of states (10 atoms, 288 k-points, 1,500-point k-mesh for the density of states): 13 s on 16 vCPUs (AMD EPYC)."]}}